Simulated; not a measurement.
{"formula": "Zn2(PO4)(OH)", "space_group": "Pnnm", "property": "band gap", "method": {"name": "HSE06, without phonons or spin–orbit coupling, but for the values that name the coupling", "program": "dft", "known_error": "In our tests on crystals other than halides to which it gave 4 to 6 eV, HSE06 missed 14 measured band gaps by 0.4 eV on average, nearly always too narrow, and 28 edges of absorption by as much, either way."}, "notes": ["Coordinates of k are in the reciprocal axes of the conventional cell.", "The remaining notes are on the crystal's structure and ground state.", "A measured crystal that otherwise matches it is reported with a distortion to a lower symmetry, which the calculated one lacks.", "A real form can lie above another if it is made at high pressure or temperature. DFT can also misrank two forms, as r²SCAN puts rutile above anatase, and hcp Co above bcc."], "caution": "The crystal's structure or ground state is in some doubt; see the notes after the results.", "structure": {"cell": {"a": 8.059, "b": 8.303, "c": 5.962}, "sites": [["Zn", "4e", 0, 0, 0.2473], ["Zn", "4g", 0.1368, 0.3641, 0], ["H", "4g", 0.2259, 0.0812, 0], ["P", "4g", 0.2498, 0.7408, 0], ["O", "4g", 0.113, 0.6098, 0], ["O", "4g", 0.1149, 0.125, 0], ["O", "4g", 0.4178, 0.6491, 0], ["O", "8h", 0.232, 0.849, 0.2092]], "relaxed_in": "r²SCAN", "starting_structure": "a measured one from the Crystallography Open Database"}, "values": {"band_gap_eV": 5.16, "gap_type": "indirect", "valence_top_at": "zone-boundary point k = (0, 0.5, 0.5)", "conduction_bottom_at": "Γ", "least_direct_gap_eV": 5.43, "least_direct_gap_at": "Γ", "band_gap_with_spin_orbit_eV": 5.16}, "ground_state": {"method": "r²SCAN", "program": "dft", "energy_above_hull_meV_per_atom": 7, "band_gap_eV": 3.78, "magnetic_order": "none"}, "notes_on_the_results": {"notes": ["Spin–orbit coupling doesn't change the gap in r²SCAN on this structure, and so is taken not to change HSE06's.", "The remaining notes are on the crystal's structure and ground state.", "The crystal's relaxation began in space group P2_12_12 with 36 atoms in the primitive cell, and ended within 0.03 Å of the higher symmetry of space group Pnnm.", "The crystal lies 7 meV per atom above another structure of this formula, a measured one (COD 9009553) in space group P-1."]}, "run_times": {"this_property": ["HSE06 single point (36 atoms, 16 k-points): 29 s on 16 vCPUs (AMD EPYC).", "r²SCAN+SOC single point with band energies (36 atoms, 24 k-points, with a search for the band edges over many further k-points): 31 s on 16 vCPUs (AMD EPYC).", "Together these used 16 vCPU-minutes.", "Of these, the runs added for a study of the band edges with spin–orbit coupling (methods run: r²SCAN+SOC) used 8.3 vCPU-minutes.", "A calculation may also rest on runs that weren't added for it."]}}